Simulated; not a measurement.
{"formula": "K3DyAs2S8", "space_group": "C2/c", "property": "surface energy and band edges", "of": {"face": "(1 1 0)", "termination": "K, with As at 0.85 Å beneath it as cut"}, "method": {"name": "r²SCAN+rVV10 on a slab, with HSE06 for the band edges that are marked so", "program": "our DFT code", "known_error": "In our tests on ten faces, ionisation energies were on average 0.4 eV off in HSE06 and 0.8 in r²SCAN, and up to 1.1 and 1.7 too low (MgO), and seven faces' affinities 0.3 and 0.4 eV off on average, and up to 0.9 and 1.2; the surface energy is untested."}, "notes": ["The band edges are the crystal's own, and leave out the face's states in the gap.", "The cut isn't flat, but goes round some atoms.", "The cut breaks 11.1 K–S (3.16 to 3.45 Å), 2.2 As–S (2.18 Å) and 2.2 Dy–S (3.06 Å) bonds per nm², for the two new faces together.", "The band edges leave out the 4f levels of Dy, which may really lie in the gap and set the ionisation energy or the affinity.", "The slab is bare and stoichiometric. A learned potential (PET-OMat) chose its cut and starting positions, from which r²SCAN+rVV10 relaxed it, with its middle held. A reconstruction may have been missed.", "The remaining notes are on the crystal's structure and ground state.", "Dy is calculated as trivalent, with its 4f electrons held in the core, so their moment and levels are left out. Its PAW file is pslibrary's, regenerated with an added f projector that was set by agreement with VASP.", "The gap in r²SCAN+rVV10 is usually too narrow, but the 4f levels that are left out, above all Pr's and Tb's, can really lie inside a wide gap, and make the real one narrower still."], "caution": "Some of these results are doubtful; see the notes after them.", "values": {"surface_energy_J_per_m2": 0.42, "ionisation_energy_eV": 5.75, "electron_affinity_eV": 3.74, "ionisation_energy_hse06_eV": 6.16, "electron_affinity_hse06_eV": 3.39, "gap_at_face_eV": 1.49, "filled_surface_states_above_valence_top_eV": 0.52, "tensile_surface_stress_averaged_over_directions_N_per_m": 0.2, "outer_atoms_move_out_from_slab_middle_A": {"K": -0.44}}, "structure": {"cell": {"a": 10.313, "b": 18.511, "c": 8.742, "beta": 116.7}, "sites": [["K", "4a", 0, 0, 0], ["K", "4e", 0, 0.236, 0.25], ["K", "4e", 0, 0.4938, 0.25], ["Dy", "4e", 0, 0.7436, 0.25], ["As", "8f", 0.2193, 0.3778, 0.1012], ["S", "8f", 0.0129, 0.3559, 0.5219], ["S", "8f", 0.1793, 0.176, 0.6512], ["S", "8f", 0.2004, 0.1732, 0.064], ["S", "8f", 0.2464, 0.0085, 0.8741]], "relaxed_in": "r²SCAN+rVV10", "starting_structure": "a calculated one from the Materials Project", "slab": {"atoms": 84, "thickness_A": 24.7, "surface_cell": {"a": 8.74, "b": 10.59, "gamma": 77.4}}}, "ground_state": {"method": "r²SCAN+rVV10", "program": "our DFT code", "energy_above_hull_meV_per_atom": 0, "magnetic_order_without_4f_moments": "none"}, "notes_on_the_results": {"notes": ["Relaxing forms new S–S bonds of 2.10 Å.", "It moves S atoms by up to 2.3 Å, so the values are of a face that has rearranged, and may no longer end as it was cut."]}, "run_times": {"this_property": ["The learned potential PET-OMat, first guess at the structure, which DFT may not use (28 atoms): 15 s on 4 vCPUs (AMD EPYC).", "The learned potential PET-OMat, screening and relaxations of candidate slabs, 5 runs: from 2.0 min (at most 128 atoms, 1 face) to 14 min (at most 128 atoms, 14 faces) on 16 vCPUs, summing to 28 min.", "Our DFT code, r²SCAN+rVV10 relaxation in a fixed cell, 10 runs (cell with vacuum): from 34 s (56 atoms, 4 k-points, 6 steps) to 4.6 min (168 atoms, 2 k-points, 7 steps) on 16 vCPUs (AMD EPYC), summing to 19 min.", "Our DFT code, r²SCAN+rVV10 single point, 19 runs: from 9 s (28 atoms, 18 k-points) to 2.6 min (168 atoms, 4 k-points, cell with vacuum) on 16 vCPUs (AMD EPYC), summing to 13 min.", "Our DFT code, r²SCAN+rVV10 single point with band energies, 6 runs: from 11 s (28 atoms, 20 k-points, bands at 1 k-point) to 4.6 min (168 atoms, 4 k-points, bands at 10 k-points, cell with vacuum) on 16 vCPUs (AMD EPYC), summing to 14 min.", "Our DFT code, r²SCAN+rVV10 single point with band energies (28 atoms, 12 k-points, bands at 1 k-point): 20 s on 4 vCPUs (AMD EPYC).", "Our DFT code, HSE06 single point, 3 runs: from 2.3 min (28 atoms, 12 k-points) to 3.3 h (112 atoms, 2 k-points, cell with vacuum) on 32 vCPUs, summing to 3.8 h.", "Our DFT code, HSE06 single point, 2 runs (56 atoms, 4 k-points, cell with vacuum): 1.7 to 1.8 h each on 16 vCPUs (AMD EPYC).", "Our DFT code, HSE06 single point, out of memory (112 atoms, 2 k-points, cell with vacuum): 14 s on 16 vCPUs (AMD EPYC).", "Together these used 198 vCPU-hours.", "These runs were for 5 cuts of its faces together."]}}